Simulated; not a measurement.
{"series": "interstitial H in a stack of HfO₂/SiO₂ on Si(001), by its depth at interface 1, the upper (001) face of Si under SiO₂", "what_changes": "its depth, and with it the local bonds and strain, and the potential of any built-in field, which in a glass is an accident of this small cell", "about": "These values are gathered from the members' own records, and the series may have further members that aren't given here. A pair of members is compared in the methods that have both. The methods disagree on it if two put it in opposite orders, each by more than any stated margin, and it's otherwise too close to tell if one is within that margin. Signs are counted likewise. A percentage is null where the mean size is within the margin. Agreement between methods doesn't show that they're right.", "quantities": [{"quantity": "the formation energy of charge −1, in eV, with atoms exchanged with their elements and the Fermi level at the valence edge of Si", "methods_and_checks": ["Plane-wave PAW DFT, with waves that fade out about a cutoff of 510 eV and end at 561, the one k-point (¼, ¼, ¼) and 0.01 eV of Gaussian smearing. The meta-GGA r²SCAN and the screened hybrid HSE06 each relaxed all the atoms, at a fixed lattice. Each cell is a periodic stack of 200 to 350 atoms or so, and a charge's images are corrected for in a model of layered dielectrics. Each charge has the lowest form that a search found near that site with the charge kept at the defect. Where a level lies outside the stack's gap, one of its charges is only metastable, and may lie several eV over a form that gives its carrier to the bands. A layer's band edges are calculated apart, in the same functional on a k-mesh, and lined up by the potential at its inner atoms. They are the bulk material's, and lack a thin layer's confinement, though a monolayer's are those of the lone sheet. A crystal's have r²SCAN's shift from spin–orbit coupling, which nothing else has, and a glass's lie in the tails of its bands. Against 10 measured levels of dangling bonds at Si and SiC under SiO₂, HSE06 was 0.58 eV off on average (28% of the gap). That failed our check, as it did no better between like cases than predicting no change. On Si its +1/0 levels were on average 0.31 eV too low (28%), and its 0/−1 levels 0.13 eV too high (12%). On SiC those of a C adatom over a second-layer C, which may not be the measured centre, were 2.01 eV too high (62%). Against 46 measured levels of main-group defects in bulk crystals, placed in the middle of such stacks' channels, HSE06 gave a value for 43, and was 0.13 eV off on average (7% of the gap). That missed our marks, but beat predicting no change between like cases. Against 24 measured levels of transition metals placed likewise, HSE06 was 0.18 eV off on average (13% of the gap). That passed our check. Against 9 measured levels in insulators, which are less surely assigned, HSE06 gave a value for 7, and was 0.54 eV off on average (8% of the insulator's calculated gap), mostly too low. That missed our marks, but beat predicting no change between like cases. Against 36 measured valence offsets at insulators, HSE06 was 0.73 eV off on average (36% of their size), mostly too low. That missed our marks, but beat predicting no change between like cases. HSE06's isotropic hyperfine couplings were a median of 22% from 9 measured ones. That missed our marks, but beat predicting no change between like cases."], "members": [{"member": "7.4 Å into the Si from interface 4, the lower (001) face of Si under SiO₂ (started beside Si52)", "HSE06": 2.41, "HISS": 2.8, "r²SCAN": 2.15}, {"member": "0.9 Å into the Si from interface 1, the upper (001) face of Si under SiO₂ (started beside Si77)", "HISS": 2.53, "r²SCAN": 1.92}, {"member": "0.4 Å into the Si from interface 1, the upper (001) face of Si under SiO₂ (started beside O100)", "HSE06": 1.85, "HISS": 2.1, "r²SCAN": 1.54}, {"member": "0.4 Å into the Si from interface 1, the upper (001) face of Si under SiO₂ (started beside O107)", "HSE06": 1.85, "HISS": 2.1, "r²SCAN": 1.54}, {"member": "0.9 Å into the amorphous SiO₂ from interface 1, the upper (001) face of Si under SiO₂ (started beside Si95)", "note": "In HSE06's charge 0 the defect's rebonding has left Si83 short of a bond, about 5 Å away and 2.0 Å into the Si from interface 1, the upper (001) face of Si under SiO₂. In charge 0 an unpaired electron is centred there. A carrier on such an atom counts as staying at the defect, but the place given and the model of the images don't follow it there. ", "HSE06": 1.86, "HISS": 2.15, "r²SCAN": 1.53}, {"member": "1.4 Å into the amorphous SiO₂ from interface 1, the upper (001) face of Si under SiO₂ (started beside O99)", "note": "In HSE06's charge 0 and −1 the defect's rebonding has left Si88 short of a bond, about 5 Å away and 1.9 Å into the Si from interface 1, the upper (001) face of Si under SiO₂. In charge 0 an unpaired electron is centred there. A carrier on such an atom counts as staying at the defect, but the place given and the model of the images don't follow it there. "}, {"member": "2.2 Å into the amorphous SiO₂ from interface 1, the upper (001) face of Si under SiO₂ (started beside O237)", "note": "In HSE06's charge +1 and 0 the defect's rebonding has left Si83 short of a bond, about 5 Å away and 2.0 Å into the Si from interface 1, the upper (001) face of Si under SiO₂. In charge 0 an unpaired electron is centred there. A carrier on such an atom counts as staying at the defect, but the place given doesn't follow it there. A cell of twice the area moves HSE06's energy of charge +1 by +0.20 eV, so the values aren't converged to better than that.", "HSE06": 1.39, "HISS": 1.61}]}, {"quantity": "the level +1/−1, in eV over the valence edge of Si", "methods_and_checks": ["Plane-wave PAW DFT, with waves that fade out about a cutoff of 510 eV and end at 561, the one k-point (¼, ¼, ¼) and 0.01 eV of Gaussian smearing. The meta-GGA r²SCAN and the screened hybrid HSE06 each relaxed all the atoms, at a fixed lattice. Each cell is a periodic stack of 200 to 350 atoms or so, and a charge's images are corrected for in a model of layered dielectrics. Each charge has the lowest form that a search found near that site with the charge kept at the defect. Where a level lies outside the stack's gap, one of its charges is only metastable, and may lie several eV over a form that gives its carrier to the bands. A layer's band edges are calculated apart, in the same functional on a k-mesh, and lined up by the potential at its inner atoms. They are the bulk material's, and lack a thin layer's confinement, though a monolayer's are those of the lone sheet. A crystal's have r²SCAN's shift from spin–orbit coupling, which nothing else has, and a glass's lie in the tails of its bands. Against 10 measured levels of dangling bonds at Si and SiC under SiO₂, HSE06 was 0.58 eV off on average (28% of the gap). That failed our check, as it did no better between like cases than predicting no change. On Si its +1/0 levels were on average 0.31 eV too low (28%), and its 0/−1 levels 0.13 eV too high (12%). On SiC those of a C adatom over a second-layer C, which may not be the measured centre, were 2.01 eV too high (62%). Against 46 measured levels of main-group defects in bulk crystals, placed in the middle of such stacks' channels, HSE06 gave a value for 43, and was 0.13 eV off on average (7% of the gap). That missed our marks, but beat predicting no change between like cases. Against 24 measured levels of transition metals placed likewise, HSE06 was 0.18 eV off on average (13% of the gap). That passed our check. Against 9 measured levels in insulators, which are less surely assigned, HSE06 gave a value for 7, and was 0.54 eV off on average (8% of the insulator's calculated gap), mostly too low. That missed our marks, but beat predicting no change between like cases. Against 36 measured valence offsets at insulators, HSE06 was 0.73 eV off on average (36% of their size), mostly too low. That missed our marks, but beat predicting no change between like cases. HSE06's isotropic hyperfine couplings were a median of 22% from 9 measured ones. That missed our marks, but beat predicting no change between like cases."], "members": [{"member": "in charge +1, 7.8 Å into the Si from interface 4, the lower (001) face of Si under SiO₂; in charge −1, 7.4 Å into the Si from interface 4, the lower (001) face of Si under SiO₂ (started beside Si52)", "HSE06": 0.79, "HISS": 1.06, "TASK": 0.66, "r²SCAN": 0.57}, {"member": "in charge +1, 0.9 Å into the Si from interface 1, the upper (001) face of Si under SiO₂; in charge −1, 0.9 Å into the Si from interface 1, the upper (001) face of Si under SiO₂ (started beside Si77)", "HSE06": 0.92, "TASK": 0.76, "r²SCAN": 0.66}, {"member": "in charge +1, 0.9 Å into the Si from interface 1, the upper (001) face of Si under SiO₂; in charge −1, 0.9 Å into the amorphous SiO₂ from interface 1, the upper (001) face of Si under SiO₂ (started beside Si95)", "note": "In HSE06's charge 0 the defect's rebonding has left Si83 short of a bond, about 5 Å away and 2.0 Å into the Si from interface 1, the upper (001) face of Si under SiO₂. In charge 0 an unpaired electron is centred there. A carrier on such an atom counts as staying at the defect, but the place given and the model of the images don't follow it there. ", "TASK": 0.47, "r²SCAN": 0.46}, {"member": "in charge +1, 1.3 Å into the amorphous SiO₂ from interface 1, the upper (001) face of Si under SiO₂; in charge −1, 2.2 Å into the amorphous SiO₂ from interface 1, the upper (001) face of Si under SiO₂ (started beside O237)", "note": "In HSE06's charge +1 and 0 the defect's rebonding has left Si83 short of a bond, about 5 Å away and 2.0 Å into the Si from interface 1, the upper (001) face of Si under SiO₂. In charge 0 an unpaired electron is centred there. A carrier on such an atom counts as staying at the defect, but the place given doesn't follow it there. A cell of twice the area moves HSE06's energy of charge +1 by +0.20 eV, so the values aren't converged to better than that.", "HSE06": 0.24, "HISS": 0.39, "TASK": 0.13, "r²SCAN": 0.09}]}, {"quantity": "the formation energy of charge +1, in eV, with atoms exchanged with their elements and the Fermi level at the valence edge of Si", "methods_and_checks": ["Plane-wave PAW DFT, with waves that fade out about a cutoff of 510 eV and end at 561, the one k-point (¼, ¼, ¼) and 0.01 eV of Gaussian smearing. The meta-GGA r²SCAN and the screened hybrid HSE06 each relaxed all the atoms, at a fixed lattice. Each cell is a periodic stack of 200 to 350 atoms or so, and a charge's images are corrected for in a model of layered dielectrics. Each charge has the lowest form that a search found near that site with the charge kept at the defect. Where a level lies outside the stack's gap, one of its charges is only metastable, and may lie several eV over a form that gives its carrier to the bands. A layer's band edges are calculated apart, in the same functional on a k-mesh, and lined up by the potential at its inner atoms. They are the bulk material's, and lack a thin layer's confinement, though a monolayer's are those of the lone sheet. A crystal's have r²SCAN's shift from spin–orbit coupling, which nothing else has, and a glass's lie in the tails of its bands. Against 10 measured levels of dangling bonds at Si and SiC under SiO₂, HSE06 was 0.58 eV off on average (28% of the gap). That failed our check, as it did no better between like cases than predicting no change. On Si its +1/0 levels were on average 0.31 eV too low (28%), and its 0/−1 levels 0.13 eV too high (12%). On SiC those of a C adatom over a second-layer C, which may not be the measured centre, were 2.01 eV too high (62%). Against 46 measured levels of main-group defects in bulk crystals, placed in the middle of such stacks' channels, HSE06 gave a value for 43, and was 0.13 eV off on average (7% of the gap). That missed our marks, but beat predicting no change between like cases. Against 24 measured levels of transition metals placed likewise, HSE06 was 0.18 eV off on average (13% of the gap). That passed our check. Against 9 measured levels in insulators, which are less surely assigned, HSE06 gave a value for 7, and was 0.54 eV off on average (8% of the insulator's calculated gap), mostly too low. That missed our marks, but beat predicting no change between like cases. Against 36 measured valence offsets at insulators, HSE06 was 0.73 eV off on average (36% of their size), mostly too low. That missed our marks, but beat predicting no change between like cases. HSE06's isotropic hyperfine couplings were a median of 22% from 9 measured ones. That missed our marks, but beat predicting no change between like cases."], "members": [{"member": "7.8 Å into the Si from interface 4, the lower (001) face of Si under SiO₂ (started beside Si52)", "HISS": 0.67}, {"member": "0.9 Å into the Si from interface 1, the upper (001) face of Si under SiO₂ (started beside O99)", "note": "In HSE06's charge 0 and −1 the defect's rebonding has left Si88 short of a bond, about 5 Å away and 1.9 Å into the Si from interface 1, the upper (001) face of Si under SiO₂. In charge 0 an unpaired electron is centred there. A carrier on such an atom counts as staying at the defect, but the place given and the model of the images don't follow it there. "}, {"member": "0.9 Å into the Si from interface 1, the upper (001) face of Si under SiO₂ (started beside Si77)", "HSE06": 0.41, "r²SCAN": 0.61}, {"member": "0.9 Å into the Si from interface 1, the upper (001) face of Si under SiO₂ (started beside Si95)", "note": "In HSE06's charge 0 the defect's rebonding has left Si83 short of a bond, about 5 Å away and 2.0 Å into the Si from interface 1, the upper (001) face of Si under SiO₂. In charge 0 an unpaired electron is centred there. A carrier on such an atom counts as staying at the defect, but the place given and the model of the images don't follow it there. ", "HSE06": 0.4, "r²SCAN": 0.6}, {"member": "0.7 Å into the Si from interface 1, the upper (001) face of Si under SiO₂ (started beside O100)", "HSE06": 0.21, "HISS": -0.01, "r²SCAN": 0.41}, {"member": "0.7 Å into the Si from interface 1, the upper (001) face of Si under SiO₂ (started beside O107)", "HSE06": 0.21, "HISS": -0.01, "r²SCAN": 0.41}, {"member": "1.3 Å into the amorphous SiO₂ from interface 1, the upper (001) face of Si under SiO₂ (started beside O237)", "note": "In HSE06's charge +1 and 0 the defect's rebonding has left Si83 short of a bond, about 5 Å away and 2.0 Å into the Si from interface 1, the upper (001) face of Si under SiO₂. In charge 0 an unpaired electron is centred there. A carrier on such an atom counts as staying at the defect, but the place given doesn't follow it there. A cell of twice the area moves HSE06's energy of charge +1 by +0.20 eV, so the values aren't converged to better than that.", "HSE06": 0.9}]}, {"quantity": "the level 0/−1, in eV over the valence edge of Si", "methods_and_checks": ["Plane-wave PAW DFT, with waves that fade out about a cutoff of 510 eV and end at 561, the one k-point (¼, ¼, ¼) and 0.01 eV of Gaussian smearing. The meta-GGA r²SCAN and the screened hybrid HSE06 each relaxed all the atoms, at a fixed lattice. Each cell is a periodic stack of 200 to 350 atoms or so, and a charge's images are corrected for in a model of layered dielectrics. Each charge has the lowest form that a search found near that site with the charge kept at the defect. Where a level lies outside the stack's gap, one of its charges is only metastable, and may lie several eV over a form that gives its carrier to the bands. A layer's band edges are calculated apart, in the same functional on a k-mesh, and lined up by the potential at its inner atoms. They are the bulk material's, and lack a thin layer's confinement, though a monolayer's are those of the lone sheet. A crystal's have r²SCAN's shift from spin–orbit coupling, which nothing else has, and a glass's lie in the tails of its bands. Against 10 measured levels of dangling bonds at Si and SiC under SiO₂, HSE06 was 0.58 eV off on average (28% of the gap). That failed our check, as it did no better between like cases than predicting no change. On Si its +1/0 levels were on average 0.31 eV too low (28%), and its 0/−1 levels 0.13 eV too high (12%). On SiC those of a C adatom over a second-layer C, which may not be the measured centre, were 2.01 eV too high (62%). Against 46 measured levels of main-group defects in bulk crystals, placed in the middle of such stacks' channels, HSE06 gave a value for 43, and was 0.13 eV off on average (7% of the gap). That missed our marks, but beat predicting no change between like cases. Against 24 measured levels of transition metals placed likewise, HSE06 was 0.18 eV off on average (13% of the gap). That passed our check. Against 9 measured levels in insulators, which are less surely assigned, HSE06 gave a value for 7, and was 0.54 eV off on average (8% of the insulator's calculated gap), mostly too low. That missed our marks, but beat predicting no change between like cases. Against 36 measured valence offsets at insulators, HSE06 was 0.73 eV off on average (36% of their size), mostly too low. That missed our marks, but beat predicting no change between like cases. HSE06's isotropic hyperfine couplings were a median of 22% from 9 measured ones. That missed our marks, but beat predicting no change between like cases."], "members": [{"member": "in charge 0, 6.5 Å into the Si from interface 1, the upper (001) face of Si under SiO₂; in charge −1, 7.4 Å into the Si from interface 4, the lower (001) face of Si under SiO₂ (started beside Si52)", "note": "In HSE06 these two charges are never the lowest together.", "HSE06": 0.67, "HISS": 0.97, "TASK": 0.61}, {"member": "in charge 0, 0.7 Å into the Si from interface 1, the upper (001) face of Si under SiO₂; in charge −1, 0.9 Å into the Si from interface 1, the upper (001) face of Si under SiO₂ (started beside Si77)", "note": "In HSE06 these two charges are never the lowest together.", "HISS": 1.18, "TASK": 0.81, "r²SCAN": 0.68}, {"member": "in charge 0, 0.2 Å into the Si from interface 1, the upper (001) face of Si under SiO₂; in charge −1, 0.4 Å into the Si from interface 1, the upper (001) face of Si under SiO₂ (started beside O100)", "HSE06": 0.93, "HISS": 1.28, "TASK": 0.58, "r²SCAN": 0.68}, {"member": "in charge 0, 0.2 Å into the Si from interface 1, the upper (001) face of Si under SiO₂; in charge −1, 0.4 Å into the Si from interface 1, the upper (001) face of Si under SiO₂ (started beside O107)", "HSE06": 0.93, "HISS": 1.28, "TASK": 0.57, "r²SCAN": 0.68}, {"member": "in charge 0, 1.2 Å into the amorphous SiO₂ from interface 1, the upper (001) face of Si under SiO₂; in charge −1, 0.9 Å into the amorphous SiO₂ from interface 1, the upper (001) face of Si under SiO₂ (started beside Si95)", "note": "In HSE06 these two charges are never the lowest together. In HSE06's charge 0 the defect's rebonding has left Si83 short of a bond, about 5 Å away and 2.0 Å into the Si from interface 1, the upper (001) face of Si under SiO₂. In charge 0 an unpaired electron is centred there. A carrier on such an atom counts as staying at the defect, but the place given and the model of the images don't follow it there. ", "HISS": 1.0, "TASK": 0.58}, {"member": "in charge 0, 1.4 Å into the amorphous SiO₂ from interface 1, the upper (001) face of Si under SiO₂; in charge −1, 1.4 Å into the amorphous SiO₂ from interface 1, the upper (001) face of Si under SiO₂ (started beside O99)", "note": "In HSE06's charge 0 and −1 the defect's rebonding has left Si88 short of a bond, about 5 Å away and 1.9 Å into the Si from interface 1, the upper (001) face of Si under SiO₂. In charge 0 an unpaired electron is centred there. A carrier on such an atom counts as staying at the defect, but the place given and the model of the images don't follow it there. "}, {"member": "in charge 0, 1.3 Å into the amorphous SiO₂ from interface 1, the upper (001) face of Si under SiO₂; in charge −1, 2.2 Å into the amorphous SiO₂ from interface 1, the upper (001) face of Si under SiO₂ (started beside O237)", "note": "In HSE06 these two charges are never the lowest together. In HSE06's charge +1 and 0 the defect's rebonding has left Si83 short of a bond, about 5 Å away and 2.0 Å into the Si from interface 1, the upper (001) face of Si under SiO₂. In charge 0 an unpaired electron is centred there. A carrier on such an atom counts as staying at the defect, but the place given doesn't follow it there. A cell of twice the area moves HSE06's energy of charge +1 by +0.20 eV, so the values aren't converged to better than that.", "HSE06": 0.18, "HISS": 0.41, "TASK": 0.08, "r²SCAN": 0.05}]}, {"quantity": "the level +1/0, in eV over the valence edge of Si", "methods_and_checks": ["Plane-wave PAW DFT, with waves that fade out about a cutoff of 510 eV and end at 561, the one k-point (¼, ¼, ¼) and 0.01 eV of Gaussian smearing. The meta-GGA r²SCAN and the screened hybrid HSE06 each relaxed all the atoms, at a fixed lattice. Each cell is a periodic stack of 200 to 350 atoms or so, and a charge's images are corrected for in a model of layered dielectrics. Each charge has the lowest form that a search found near that site with the charge kept at the defect. Where a level lies outside the stack's gap, one of its charges is only metastable, and may lie several eV over a form that gives its carrier to the bands. A layer's band edges are calculated apart, in the same functional on a k-mesh, and lined up by the potential at its inner atoms. They are the bulk material's, and lack a thin layer's confinement, though a monolayer's are those of the lone sheet. A crystal's have r²SCAN's shift from spin–orbit coupling, which nothing else has, and a glass's lie in the tails of its bands. Against 10 measured levels of dangling bonds at Si and SiC under SiO₂, HSE06 was 0.58 eV off on average (28% of the gap). That failed our check, as it did no better between like cases than predicting no change. On Si its +1/0 levels were on average 0.31 eV too low (28%), and its 0/−1 levels 0.13 eV too high (12%). On SiC those of a C adatom over a second-layer C, which may not be the measured centre, were 2.01 eV too high (62%). Against 46 measured levels of main-group defects in bulk crystals, placed in the middle of such stacks' channels, HSE06 gave a value for 43, and was 0.13 eV off on average (7% of the gap). That missed our marks, but beat predicting no change between like cases. Against 24 measured levels of transition metals placed likewise, HSE06 was 0.18 eV off on average (13% of the gap). That passed our check. Against 9 measured levels in insulators, which are less surely assigned, HSE06 gave a value for 7, and was 0.54 eV off on average (8% of the insulator's calculated gap), mostly too low. That missed our marks, but beat predicting no change between like cases. Against 36 measured valence offsets at insulators, HSE06 was 0.73 eV off on average (36% of their size), mostly too low. That missed our marks, but beat predicting no change between like cases. HSE06's isotropic hyperfine couplings were a median of 22% from 9 measured ones. That missed our marks, but beat predicting no change between like cases."], "members": [{"member": "in charge +1, 7.8 Å into the Si from interface 4, the lower (001) face of Si under SiO₂; in charge 0, 6.5 Å into the Si from interface 1, the upper (001) face of Si under SiO₂ (started beside Si52)", "note": "In HSE06 these two charges are never the lowest together.", "HSE06": 0.9, "TASK": 0.7, "r²SCAN": 0.6}, {"member": "in charge +1, 0.9 Å into the Si from interface 1, the upper (001) face of Si under SiO₂; in charge 0, 0.7 Å into the Si from interface 1, the upper (001) face of Si under SiO₂ (started beside Si77)", "note": "In HSE06 these two charges are never the lowest together.", "HSE06": 0.92, "TASK": 0.72, "r²SCAN": 0.63}, {"member": "in charge +1, 0.7 Å into the Si from interface 1, the upper (001) face of Si under SiO₂; in charge 0, 0.2 Å into the Si from interface 1, the upper (001) face of Si under SiO₂ (started beside O100)", "TASK": 0.58, "r²SCAN": 0.44}, {"member": "in charge +1, 0.7 Å into the Si from interface 1, the upper (001) face of Si under SiO₂; in charge 0, 0.2 Å into the Si from interface 1, the upper (001) face of Si under SiO₂ (started beside O107)", "r²SCAN": 0.44}, {"member": "in charge +1, 0.9 Å into the Si from interface 1, the upper (001) face of Si under SiO₂; in charge 0, 1.2 Å into the amorphous SiO₂ from interface 1, the upper (001) face of Si under SiO₂ (started beside Si95)", "note": "In HSE06 these two charges are never the lowest together. In HSE06's charge 0 the defect's rebonding has left Si83 short of a bond, about 5 Å away and 2.0 Å into the Si from interface 1, the upper (001) face of Si under SiO₂. In charge 0 an unpaired electron is centred there. A carrier on such an atom counts as staying at the defect, but the place given and the model of the images don't follow it there. ", "HSE06": 0.74, "HISS": 0.92, "r²SCAN": 0.41}, {"member": "in charge +1, 0.9 Å into the Si from interface 1, the upper (001) face of Si under SiO₂; in charge 0, 1.4 Å into the amorphous SiO₂ from interface 1, the upper (001) face of Si under SiO₂ (started beside O99)", "note": "In HSE06's charge 0 and −1 the defect's rebonding has left Si88 short of a bond, about 5 Å away and 1.9 Å into the Si from interface 1, the upper (001) face of Si under SiO₂. In charge 0 an unpaired electron is centred there. A carrier on such an atom counts as staying at the defect, but the place given and the model of the images don't follow it there. "}, {"member": "in charge +1, 1.3 Å into the amorphous SiO₂ from interface 1, the upper (001) face of Si under SiO₂; in charge 0, 1.3 Å into the amorphous SiO₂ from interface 1, the upper (001) face of Si under SiO₂ (started beside O237)", "note": "In HSE06 these two charges are never the lowest together. In HSE06's charge +1 and 0 the defect's rebonding has left Si83 short of a bond, about 5 Å away and 2.0 Å into the Si from interface 1, the upper (001) face of Si under SiO₂. In charge 0 an unpaired electron is centred there. A carrier on such an atom counts as staying at the defect, but the place given doesn't follow it there. A cell of twice the area moves HSE06's energy of charge +1 by +0.20 eV, so the values aren't converged to better than that.", "HSE06": 0.3, "TASK": 0.18, "r²SCAN": 0.13}]}, {"quantity": "the formation energy of charge 0, in eV, with atoms exchanged with their elements", "methods_and_checks": ["Plane-wave PAW DFT, with waves that fade out about a cutoff of 510 eV and end at 561, the one k-point (¼, ¼, ¼) and 0.01 eV of Gaussian smearing. The meta-GGA r²SCAN and the screened hybrid HSE06 each relaxed all the atoms, at a fixed lattice. Each cell is a periodic stack of 200 to 350 atoms or so, and a charge's images are corrected for in a model of layered dielectrics. Each charge has the lowest form that a search found near that site with the charge kept at the defect. Where a level lies outside the stack's gap, one of its charges is only metastable, and may lie several eV over a form that gives its carrier to the bands. A layer's band edges are calculated apart, in the same functional on a k-mesh, and lined up by the potential at its inner atoms. They are the bulk material's, and lack a thin layer's confinement, though a monolayer's are those of the lone sheet. A crystal's have r²SCAN's shift from spin–orbit coupling, which nothing else has, and a glass's lie in the tails of its bands. Against 10 measured levels of dangling bonds at Si and SiC under SiO₂, HSE06 was 0.58 eV off on average (28% of the gap). That failed our check, as it did no better between like cases than predicting no change. On Si its +1/0 levels were on average 0.31 eV too low (28%), and its 0/−1 levels 0.13 eV too high (12%). On SiC those of a C adatom over a second-layer C, which may not be the measured centre, were 2.01 eV too high (62%). Against 46 measured levels of main-group defects in bulk crystals, placed in the middle of such stacks' channels, HSE06 gave a value for 43, and was 0.13 eV off on average (7% of the gap). That missed our marks, but beat predicting no change between like cases. Against 24 measured levels of transition metals placed likewise, HSE06 was 0.18 eV off on average (13% of the gap). That passed our check. Against 9 measured levels in insulators, which are less surely assigned, HSE06 gave a value for 7, and was 0.54 eV off on average (8% of the insulator's calculated gap), mostly too low. That missed our marks, but beat predicting no change between like cases. Against 36 measured valence offsets at insulators, HSE06 was 0.73 eV off on average (36% of their size), mostly too low. That missed our marks, but beat predicting no change between like cases. HSE06's isotropic hyperfine couplings were a median of 22% from 9 measured ones. That missed our marks, but beat predicting no change between like cases."], "members": [{"member": "6.5 Å into the Si from interface 1, the upper (001) face of Si under SiO₂ (started beside Si52)", "HSE06": 1.73, "HISS": 1.83, "r²SCAN": 1.62}, {"member": "0.7 Å into the Si from interface 1, the upper (001) face of Si under SiO₂ (started beside Si77)", "HSE06": 1.33, "HISS": 1.35, "r²SCAN": 1.23}, {"member": "0.2 Å into the Si from interface 1, the upper (001) face of Si under SiO₂ (started beside O100)", "HSE06": 0.92, "HISS": 0.82, "r²SCAN": 0.86}, {"member": "0.2 Å into the Si from interface 1, the upper (001) face of Si under SiO₂ (started beside O107)", "HSE06": 0.92, "HISS": 0.82, "r²SCAN": 0.86}, {"member": "1.2 Å into the amorphous SiO₂ from interface 1, the upper (001) face of Si under SiO₂ (started beside Si95)", "note": "In HSE06's charge 0 the defect's rebonding has left Si83 short of a bond, about 5 Å away and 2.0 Å into the Si from interface 1, the upper (001) face of Si under SiO₂. In charge 0 an unpaired electron is centred there. A carrier on such an atom counts as staying at the defect, but the place given and the model of the images don't follow it there. "}, {"member": "1.3 Å into the amorphous SiO₂ from interface 1, the upper (001) face of Si under SiO₂ (started beside O237)", "note": "In HSE06's charge +1 and 0 the defect's rebonding has left Si83 short of a bond, about 5 Å away and 2.0 Å into the Si from interface 1, the upper (001) face of Si under SiO₂. In charge 0 an unpaired electron is centred there. A carrier on such an atom counts as staying at the defect, but the place given doesn't follow it there. A cell of twice the area moves HSE06's energy of charge +1 by +0.20 eV, so the values aren't converged to better than that.", "HSE06": 1.2, "HISS": 1.2, "r²SCAN": 1.05}, {"member": "1.4 Å into the amorphous SiO₂ from interface 1, the upper (001) face of Si under SiO₂ (started beside O99)", "note": "In HSE06's charge 0 and −1 the defect's rebonding has left Si88 short of a bond, about 5 Å away and 1.9 Å into the Si from interface 1, the upper (001) face of Si under SiO₂. In charge 0 an unpaired electron is centred there. A carrier on such an atom counts as staying at the defect, but the place given and the model of the images don't follow it there. "}]}]}